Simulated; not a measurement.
{"material": "amorphous N₅₅Si₄₅ at 2.443 g/cm³", "nominal_atomic_percent": {"N": 55.0, "Si": 45.0}, "how_its_cells_were_made": "Learned potentials (NEPs) cooled 6 melts of about 100 atoms (starting temperature 4200 to 5000 K) at 7.4 to 34 K/ps, at the stated density. Of several coolings of each, the amorphous one of lowest energy was annealed by the learned potential PET-MAD. The amorphous ones were 5 from NEP89 and 1 from the NEP fitted to PBEsol. VASP, in r²SCAN+rVV10 without spin, then relaxed each glass's atoms at 0 K. Springs hindered gas molecules from forming while it was hot. The density is an input. So fast a quench leaves far more dangling bonds than a real film has, and the composition may really crystallise or unmix.", "cell": "Number 1 of 6. One cell's values scatter about the glass's.", "atoms_in_the_cell": {"N": 54, "Si": 44}, "structure": {"method": "A learned potential's quench, last relaxed in r²SCAN+rVV10 by our DFT code.", "cubic_cell_side_angstrom": 11.063, "positions_angstrom": {"N": [[2.22, 5.84, 8.58], [9.47, 5.3, 3.5], [9.0, 5.09, 0.81], [9.18, 7.69, 10.55], [6.96, 1.36, 10.18], [7.87, 10.04, 6.04], [1.48, 0.34, 7.49], [4.29, 1.83, 9.76], [3.41, 10.71, 2.04], [10.23, 0.45, 5.71], [10.16, 9.48, 3.94], [5.9, 10.98, 8.03], [8.93, 7.53, 5.63], [10.71, 1.2, 2.72], [10.84, 2.69, 7.24], [5.16, 4.3, 5.57], [3.18, 7.54, 5.65], [2.59, 2.41, 5.96], [7.1, 4.59, 3.43], [4.86, 10.32, 10.67], [6.58, 3.39, 8.41], [0.42, 5.81, 10.7], [7.35, 6.94, 1.82], [4.15, 4.3, 2.8], [1.7, 1.17, 0.43], [8.28, 0.37, 3.63], [0.64, 9.93, 1.95], [9.05, 2.73, 4.73], [10.34, 6.19, 7.83], [4.3, 4.63, 9.29], [8.38, 1.31, 7.58], [4.08, 7.43, 10.44], [6.89, 8.99, 3.76], [5.26, 6.67, 3.74], [8.6, 9.46, 1.59], [1.98, 2.84, 8.83], [2.46, 4.92, 4.88], [1.29, 5.24, 2.37], [7.67, 7.02, 8.12], [1.94, 2.56, 3.12], [6.33, 0.37, 1.75], [0.33, 9.03, 6.39], [0.05, 3.3, 0.87], [9.27, 3.05, 9.74], [0.48, 6.94, 4.51], [6.01, 7.81, 6.17], [5.43, 8.8, 1.54], [8.05, 4.9, 6.24], [10.43, 7.28, 1.88], [8.43, 2.38, 1.52], [5.68, 3.25, 0.46], [2.74, 3.72, 0.39], [6.85, 8.43, 10.4], [1.53, 0.03, 4.63]], "Si": [[7.72, 10.68, 7.66], [5.44, 0.49, 9.67], [3.42, 3.93, 6.04], [9.05, 10.63, 4.92], [5.99, 6.73, 7.65], [10.04, 6.48, 0.32], [10.55, 8.2, 5.29], [10.95, 6.11, 3.09], [7.86, 2.28, 8.94], [0.74, 10.63, 6.22], [4.62, 10.72, 6.9], [5.33, 3.31, 9.68], [4.71, 7.4, 5.17], [10.2, 8.99, 2.16], [4.9, 10.47, 1.36], [10.66, 3.54, 8.71], [9.12, 1.78, 3.14], [1.17, 4.64, 0.72], [3.94, 6.4, 9.18], [9.59, 1.9, 6.32], [2.37, 4.21, 3.3], [8.16, 5.49, 2.31], [1.51, 1.97, 7.32], [2.02, 6.55, 5.09], [0.48, 5.68, 8.88], [7.92, 8.15, 0.64], [6.44, 4.56, 6.95], [0.84, 2.09, 1.82], [8.09, 8.26, 9.23], [0.35, 10.82, 3.47], [9.43, 3.44, 0.45], [5.46, 4.89, 3.89], [8.47, 4.36, 4.61], [2.92, 4.28, 8.31], [8.89, 6.36, 7.0], [2.64, 2.2, 10.36], [7.44, 8.49, 5.4], [7.45, 10.33, 2.64], [6.89, 1.8, 0.84], [6.15, 7.79, 2.72], [4.26, 3.81, 1.2], [2.01, 10.7, 1.22], [5.2, 8.58, 10.84], [2.74, 1.34, 4.46]]}}, "density": {"method": "It's an input.", "g_per_cm3": 2.44}, "pressure": {"method": "The static pressure at that density, in r²SCAN+rVV10 by our DFT code.", "known_error": "It was within 1.5 GPa of VASP's in 19 films. It depends on the quench, and isn't a prediction of a deposited film's stress.", "gpa": -9.2}, "thermal_conductivity": {"method": "Calculated by the harmonic theory of Allen and Feldman, in r²SCAN+rVV10 without spin, by our plane-wave PAW DFT code. That relaxed the cell's atoms again at its volume, to 0.003 eV/Å, and found its force constants by perturbation theory, at 500 eV and the k-point (¼, ¼, ¼). They were interpolated to 4×4×4 wavevectors, with the long-ranged forces of the Born charges. A mode's diffusivity sums its couplings to the others by the heat flux, and we gave that sum's delta function a Gaussian's standard deviation of 1.7 meV, which is four spacings of the lower half of the modes. The modes have Bose–Einstein statistics, and the structure is frozen at every temperature. Anharmonicity, the long free paths of sound waves, any electrons' heat and a film's interfaces are left out.", "known_error": "It failed its check, and can read far too low. For 17 films of silicon nitride, silicon and carbon at room temperature, it gave a median 0.7 of the measured value, and 0.4 to 1.0 for eight in ten. It told them apart no better than one constant does. Hydrogenated silicon came out at a third of the measured value, and a bulk diamond-like carbon at under a tenth. Three carbon films read 0.8 to 1.5 at room temperature, and 0.4 to 0.9 at 100 K.", "cautions": ["Some of these results are doubtful; see the notes after them."], "at_300_k_w_per_m_k": 1.03, "along_x_y_and_z_at_300_k_w_per_m_k": [1.04, 0.977, 1.08], "by_temperature_w_per_m_k": {"100 K": 0.387, "150 K": 0.62, "200 K": 0.799, "250 K": 0.932, "300 K": 1.03, "400 K": 1.16, "500 K": 1.24, "600 K": 1.29}, "notes_on_the_results": {"cautions": ["In this cell, halving or doubling the Gaussian changes the value at 100 K by 11%."]}}, "dielectric_response": {"method": "Perturbation theory in r²SCAN+rVV10 by our DFT code, on a shifted 2×2×2 mesh, with the ions' part from the harmonic modes at Γ. One soft mode can dominate that part in a cell.", "known_error": "These weren't checked against measurements, and defect levels in a quenched cell's gap can inflate them. In 16 cells the electronic constant was a median 7% above that of a method in VASP, and the static one 11%.", "electronic_dielectric_constant": 4.52, "static_dielectric_constant": 8.96, "mean_born_charges_e": {"N": -2.47, "Si": 3.03}}, "notes_on_the_results": {"remarks": ["The cells that count have small voids, as 4% of their volume lies over 2.5 Å from any atom."]}, "run_times": ["r²SCAN+rVV10 relaxation, perturbation theory with a field and Allen–Feldman sums in our DFT code (98 atoms): 1,452 s on 16 vCPUs (Intel Xeon)."]}